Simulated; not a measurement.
{"formula": "Nb4FeGa", "space_group": "P4/mcc", "property": "magnetic moments under pressure", "method": {"name": "r²SCAN, from cells of slightly less and more volume with the shape and atoms relaxed, at 0 K", "program": "dft", "known_error": "In our tests of r²SCAN on three strongly magnetic metals, the net moment's fall with pressure was within 12% of the measured one in two of them, but three times too small in YFe₂, and in 29 crystals whose d ln m/d ln V was 1 or more, another meta-GGA found no magnetic order in half, and typically differed by a factor of two in the rest."}, "notes": ["The remaining notes are on the crystal's structure and ground state.", "r²SCAN puts the magnetic metals Cr, Fe and Co too low in energy beside many of their compounds, so one that has been made can seem unstable, most of all where that element is among its competing phases.", "r²SCAN can give a metal moments that are too large, or that the real one lacks, and can choose the wrong order."], "values": {"log_moment_slope_with_log_volume": 2.39, "hydrostatic_bulk_modulus_GPa": 174}, "structure": {"cell": {"a": 6.285, "c": 5.046}, "sites": [["Nb", "8m", 0.148, 0.3339, 0], ["Fe", "2a", 0, 0, 0.25], ["Ga", "2c", 0.5, 0.5, 0.25]], "relaxed_in": "r²SCAN", "starting_structure": "a calculated one from the Alexandria database"}, "ground_state": {"method": "r²SCAN", "program": "dft", "energy_above_hull_meV_per_atom": 83, "magnetic_order": "antiferromagnetic"}, "notes_on_the_results": {"notes": ["With 2% less and more volume (steps of 0.02 in ln V), and the shape and atoms relaxed, in the same magnetic order, the pressure changes by +3.61 and −3.35 GPa, which is a bulk modulus of 174 GPa. Each 1% of volume changes a by 0.35% and c by 0.31%.", "The integral of the spin density's size, which is 0.44 μB per atom, changes by −5.00% when squeezed and by +4.54% when stretched, so d ln m/d ln V is 2.39."]}, "run_times": {"this_property": ["r²SCAN relaxation in a fixed cell, 5 runs (24 atoms, 250 k-points, spin-polarised): from 36 s to 2.1 min (both of those: 3 steps) on 16 vCPUs, summing to 5.1 min."]}}